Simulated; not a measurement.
{"material": "MgIn3", "space_group": "Pm-3m (221)", "method": "Plane-wave PAW DFT in our DFT code, on a perfect, fully ordered crystal, which may really be disordered, or stable only at another pressure or temperature. The main method, r²SCAN, relaxed it at 0 K within its space group, and searched its primitive cell for a lower electronic or magnetic state. Its Fermi surface is in r²SCAN, PBEsol, LAK (the meta-GGA of Lebeda, Aschebrock and Kümmel), HSE06 and r²SCAN with spin–orbit coupling, all from that structure and any moments, with no further search. Spin–orbit coupling is left out unless it's named. The interpolated bands were cut into sheets at a row of energies, for a thermal mean at 295 K, and Chambers's formula was summed over the electrons' semiclassical orbits on them, without magnetic breakdown. Except in any section on phonons, the scattering isn't calculated. Every state is assumed to have either the same mean free path λ or the same relaxation time, whose size then cancels from the weak-field Hall coefficient. In r²SCAN with spin–orbit coupling the sheets are the program's coarser ones, since the run with the usual ones failed. The Hall tensors for assumed scattering in r²SCAN with spin–orbit coupling, at 295 K, and any bands' parts of them, come instead from further runs, in which our own code summed the weak-field limit of Chambers's formula over the sheets' triangles, with no orbits. Those sheets were cut at the usual accuracy, though in r²SCAN with spin–orbit coupling without the program's optional refinement.", "definitions": "The Hall tensor R is that of E = (R B) × J, and is negative for electrons. Its mean is a third of its trace. The Hall density is 1/|eR|, from that mean, and counts the carriers only for a single round pocket. ρλ is the resistivity times an equal path, and its mean is that of the mean conductivity. The Hall mobility is the size of the mean R over the mean resistivity, so in an anisotropic metal it mixes directions. It's left out where the anisotropy is extreme, or puts it above the mobility for every choice of axes. The ballistic conductance is per area of the named plane. x lies along a, y in the plane of a and b, and z at right angles to both.", "tests": "Our tests, as shares of a Hall tensor's largest component (or of 0.5e-10 m³/C, if that is more), for assumed scattering: in the main method, finer meshes and sheets moved about 4,000 metals' tensors at 0 K by a median 0.3%, about one in 100 by over 10%, and the worst by 56%. Our own sum over the triangles stands in for the orbits where the usual sheets failed, where ρλ differs over tenfold between directions, or where the tensors at 0 and 295 K lie very far apart. In PBEsol, VASP with BoltzTraP2 repeated 131 cells of up to 8 atoms within a median 2.5% for equal paths and 5% for equal times, though a tenth were over about 20% off, and the worst 73%. The finer settings moved the mean transverse magnetoresistance at 100 T nm by a median 0.3% of itself and up to 20%, where it's over 0.001%. HSE06's k-mesh is twice as coarse as the others', and neither it nor the phonons' meshes were tested.", "lab_check": "Our Hall coefficients missed their lab check, which was fixed beforehand for equal paths. In 15 nonmagnetic compounds at room temperature, two of them silicides and none an aluminide, the main method's differed from the measured ones by a median 59%, with one sign wrong, and 5 of 14 elements' signs were wrong too. For equal times the compounds' differed by 57%, with no sign wrong. With the phonons' own scattering they differed by 39%, with no sign wrong, in the 14 that gave a value. Most of the measurements are of films or were read off figures, and three doubtful ones were left out. Other studies of three of our worst misses, which we looked for only afterwards, differ from those used by up to tenfold and lie nearer to ours, so these figures may overstate our errors up to twofold.", "series": ["The In–Mg system: Hall coefficients", "Crystals in Pm-3m with 3 In and 1 X in the primitive cell: Hall coefficients", "Crystals in Pm-3m with 1 Mg and 3 X in the primitive cell: Hall coefficients"], "doubts": ["Some of these results are doubtful; see the notes after them."], "with_the_phonons'_scattering": {"method": "The linearised Boltzmann equation was solved at 295 K, at each functional's own 0 K lattice and without spin–orbit coupling, with harmonic phonons and their couplings from density-functional perturbation theory. It leaves out thermal expansion, anharmonicity, defects and all other scattering. The mean free path is ρλ over the resistivity, averaged over three axes.", "doubts": ["Some of these results are doubtful; see the notes after them."], "by_method": {"r²SCAN": {"Hall_coefficient_1e-10_m3_C": 0.088, "resistivity_uohm_cm": 8.05, "mean_free_path_nm": 12.0, "Hall_mobility_cm2_V_s": 1.1, "cell_lengths_A": [4.598, 4.598, 4.598]}, "PBEsol": {"Hall_coefficient_1e-10_m3_C": 0.041, "resistivity_uohm_cm": 7.41, "mean_free_path_nm": 12.6, "cell_lengths_A": [4.573, 4.573, 4.573]}, "RPBE": {"Hall_coefficient_1e-10_m3_C": -0.099, "resistivity_uohm_cm": 9.51, "mean_free_path_nm": 10.3, "Hall_mobility_cm2_V_s": 1.0, "cell_lengths_A": [4.73, 4.73, 4.73]}}, "the_resistivity's_lab_check": "This method missed its lab check. At room temperature the main method differed from the measured phonon-limited resistivities of 10 compounds by a factor of 1.6 on average (7 too low). Studies of one compound can differ by 70%. It differed from 16 less certain values, most of which include defects' resistance, by a factor of 1.9 on average (15 too low).", "notes_on_the_results": {"doubts": ["In r²SCAN, PBEsol and RPBE the program puts the Hall tensor's numerical error at over 5%.", "With the phonons' scattering, the methods disagree on the mean Hall coefficient's sign."]}}, "Hall_coefficient_at_295_K_for_assumed_scattering_1e-10_m3_C": {"r²SCAN": {"equal_mean_free_paths": 0.151, "equal_relaxation_times": -0.204}, "PBEsol": {"equal_mean_free_paths": 0.307, "equal_relaxation_times": -0.132}, "LAK": {"equal_mean_free_paths": 0.466, "equal_relaxation_times": -0.046}, "HSE06": {"equal_mean_free_paths": 0.354, "equal_relaxation_times": -0.107}, "r²SCAN with spin–orbit coupling": {"equal_mean_free_paths": 0.158, "equal_relaxation_times": -0.226}}, "its_mean_for_equal_paths": {"sign": "All 5 methods with a value have it positive, though they share that assumption.", "range_across_methods_1e-10_m3_C": 0.315, "as_percent_of_their_mean_size": 110.0, "equal_times_give_the_opposite_sign_in": ["r²SCAN", "PBEsol", "HSE06", "r²SCAN with spin–orbit coupling"]}, "by_band_in_r²SCAN_for_equal_paths": {"about": "The bands near the Fermi level, upwards in energy, but for those with next to no part. Two that a screw axis sticks together on a face of the zone count as one.", "bands": [{"percent_of_the_conductivity": 31.0, "part_of_the_mean_Hall_coefficient_1e-10_m3_C": 3.08}, {"percent_of_the_conductivity": 47.3, "part_of_the_mean_Hall_coefficient_1e-10_m3_C": -2.06}, {"percent_of_the_conductivity": 16.7, "part_of_the_mean_Hall_coefficient_1e-10_m3_C": -0.564}, {"percent_of_the_conductivity": 5.1, "part_of_the_mean_Hall_coefficient_1e-10_m3_C": -0.297}]}, "magnetoresistance": {"about": "The rise of the resistivity in a field, in % and to no finer than 0.001, for equal paths. It depends only on the field times the path. A mean is over fields and currents along x, y and z. These values have no lab check.", "transverse_mean": {"r²SCAN": {"100 T nm": 1.7, "1000 T nm": 42.0}, "PBEsol": {"100 T nm": 1.9, "1000 T nm": 43.0}, "LAK": {"100 T nm": 1.6, "1000 T nm": 42.0}, "HSE06": {"100 T nm": 1.8, "1000 T nm": 43.0}, "r²SCAN with spin–orbit coupling": {"100 T nm": 1.5, "1000 T nm": 41.0}}, "longitudinal_mean": {"r²SCAN": {"100 T nm": 0.77, "1000 T nm": 14.0}, "PBEsol": {"100 T nm": 0.82, "1000 T nm": 14.0}, "LAK": {"100 T nm": 0.83, "1000 T nm": 15.0}, "HSE06": {"100 T nm": 0.81, "1000 T nm": 14.0}, "r²SCAN with spin–orbit coupling": {"100 T nm": 0.68, "1000 T nm": 13.0}}}, "Fermi_surface": {"r²SCAN": {"rho_lambda_1e-16_ohm_m2": 9.69, "mean_speed_1e5_m_s": 15.1, "ballistic_conductance_1e15_S_m2": {"(001)": 0.767, "(110)": 0.782, "(111)": 0.764}}, "PBEsol": {"rho_lambda_1e-16_ohm_m2": 9.41, "mean_speed_1e5_m_s": 14.4, "ballistic_conductance_1e15_S_m2": {"(001)": 0.789, "(110)": 0.805, "(111)": 0.791}}, "LAK": {"rho_lambda_1e-16_ohm_m2": 9.45, "mean_speed_1e5_m_s": 15.4, "ballistic_conductance_1e15_S_m2": {"(001)": 0.791, "(110)": 0.801, "(111)": 0.779}}, "HSE06": {"rho_lambda_1e-16_ohm_m2": 9.45, "mean_speed_1e5_m_s": 16.2, "ballistic_conductance_1e15_S_m2": {"(001)": 0.787, "(110)": 0.801, "(111)": 0.784}}, "r²SCAN with spin–orbit coupling": {"rho_lambda_1e-16_ohm_m2": 9.81, "mean_speed_1e5_m_s": 15.0, "ballistic_conductance_1e15_S_m2": {"(001)": 0.757, "(110)": 0.772, "(111)": 0.755}}}, "at_0_K": {"Hall_coefficient_1e-10_m3_C": {"r²SCAN": {"equal_mean_free_paths": 0.22, "equal_relaxation_times": -0.217}}, "largest_change_of_a_component_with_finer_meshes_and_sheets_in_r²SCAN": {"equal_mean_free_paths": {"1e-10_m3_C": 0.001, "percent_of_the_largest_component": 0.7}, "equal_relaxation_times": {"1e-10_m3_C": 0.002, "percent_of_the_largest_component": 0.8}}}, "copper_calculated_likewise": {"Hall_coefficient_at_295_K_1e-10_m3_C": {"with_the_phonons'_scattering": {"r²SCAN": -0.399, "PBEsol": -0.389, "RPBE": -0.477}, "equal_mean_free_paths": {"r²SCAN": -0.357, "PBEsol": -0.358, "LAK": -0.35, "HSE06": -0.375}, "equal_relaxation_times": {"r²SCAN": -0.452, "PBEsol": -0.453, "LAK": -0.444, "HSE06": -0.472}}, "transverse_magnetoresistance_at_100_T_nm_percent": {"r²SCAN": 0.027, "PBEsol": 0.027, "LAK": 0.027, "HSE06": 0.028}}, "structure_in_r²SCAN": {"conventional_cell": {"lengths_A": [4.5981, 4.5981, 4.5981], "angles_deg": [90.0, 90.0, 90.0]}, "primitive_vectors_A": [[4.5981, 0.0, 0.0], [0.0, 4.5981, 0.0], [0.0, 0.0, 4.5981]], "fractional_sites": [["Mg", 0.0, 0.0, 0.0], ["In", 0.0, 0.5, 0.5], ["In", 0.5, 0.0, 0.5], ["In", 0.5, 0.5, 0.0]]}, "notes_on_the_results": {"doubts": ["The mean Hall coefficient's sign depends on the scattering: r²SCAN's for equal paths is the opposite of that for equal times and the phonons' own scattering in RPBE, and so may be wrong.", "In r²SCAN its bands' parts of the mean Hall coefficient for equal paths nearly cancel, so unequal scattering could change even its sign."]}, "run_times": ["r²SCAN relaxation of the crystal, with a search for lower electronic states, in our DFT code (4 atoms): 31 s on 32 vCPUs (Intel Xeon).", "r²SCAN Fermi sheets at 295 K, with their orbits in a magnetic field, in our DFT code (4 atoms): 150 s on 16 vCPUs (Intel Xeon).", "r²SCAN Fermi sheets at 0 K, with their orbits in a magnetic field, in our DFT code, 2 runs (4 atoms): 34 to 35 s each on 16 vCPUs (AMD EPYC 9755).", "PBEsol Fermi sheets at 295 K, with their orbits in a magnetic field, in our DFT code (4 atoms): 235 s on 16 vCPUs (Intel Xeon).", "LAK Fermi sheets at 295 K, with their orbits in a magnetic field, in our DFT code (4 atoms): 125 s on 16 vCPUs (AMD EPYC).", "HSE06 Fermi sheets at 295 K, with their orbits in a magnetic field, in our DFT code (4 atoms): 215 s on 16 vCPUs (Intel Xeon).", "r²SCAN with spin–orbit coupling Fermi sheets at 295 K, with their orbits in a magnetic field, in our DFT code, in which at least one calculation stopped for want of memory: 29 s on 16 vCPUs (AMD EPYC 9755).", "r²SCAN with spin–orbit coupling Fermi sheets at 295 K, with their orbits in a magnetic field, in our DFT code (4 atoms): 21 s on 16 vCPUs (AMD EPYC).", "r²SCAN phonons and their Hall coefficient, in our DFT code (4 atoms): 205 s on 32 vCPUs (AMD EPYC).", "PBEsol relaxation of the crystal, with a search for lower electronic states, in our DFT code (4 atoms): 15 s on 32 vCPUs (Intel Xeon).", "PBEsol phonons and their Hall coefficient, in our DFT code (4 atoms): 223 s on 32 vCPUs (AMD EPYC).", "RPBE relaxation of the crystal, with a search for lower electronic states, in our DFT code (4 atoms): 27 s on 32 vCPUs (Intel Xeon).", "RPBE phonons and their Hall coefficient, in our DFT code (4 atoms): 751 s on 32 vCPUs (Intel Xeon).", "r²SCAN with spin–orbit coupling Fermi sheets at 295 K, for the sum over their triangles, in our DFT code (4 atoms): 18 s on 16 vCPUs (AMD EPYC)."]}